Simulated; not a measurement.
{"property": "how strain changes a hop's barrier", "host": "α-Al2O3", "formula": "Al2O3", "defect": "an interstitial Pt", "symbol": "Pt_i", "method": "Plane-wave PAW DFT, in a supercell of 190 sites with one k-point away from Γ, Gaussian smearing of 0.01 eV and no symmetry, at 0 K and without vibrations, dispersion or spin–orbit coupling. The starts are the lowest form and the highest saddle of the lowest path for long-range travel that a search with elastic bands had found in r²SCAN, without strain and with an older build. r²SCAN relaxed the atoms to 0.005 eV/Å without strain, and to 0.01 at each strain of the series. The saddle, to twice those forces, came from a minimum-mode search that tested its curvature and order once but not its ends, and was mostly followed by relaxations across that mode and our own Newton steps along it. HSE06 and PBEsol each moved the atoms again, without strain. Each method has its own lattice and elastic constants, and its cutoff's middle is 570 eV in r²SCAN, 510 eV in HSE06 and 510 eV in PBEsol. Each relaxed cell was searched for lower electronic states, with an open shell's net spin held. A strained one starts from the unstrained structure and magnetic order, so another form may come lower under strain. Dipoles come from the stress less the perfect supercell's, averaged over the defect's own symmetry. Charged formation energies have Kumagai and Oba's correction, with r²SCAN's static permittivity and its slope in the strain. Their dipoles take the band edge's own slope, in place of the program's estimated offset. A barrier is a plain difference of energies.", "known_error": "This kind missed its check against measurements. The main methods missed five measured migration volumes, all small, by 93% of their mean size on average. Only one was in a host with a gap, germanium, where r²SCAN has the right sign but over twice the size. No saddle's anisotropy was checked. A migration volume can depend on the supercell's size, mostly in oxides and Ge. In r²SCAN a larger supercell changed 13 of 77 migration volumes by over 10% and 0.5 Å³, with a median of 19% among those. Ten of them were among the 32 in oxides, and two among the five in Ge.", "definitions": "Strain and stress are positive in tension. The conventional cell's a lies along x and its b in the plane of x and y, and tensors are listed as xx, yy, zz, yz, xz and xy. The elastic dipole is minus the formation energy's slope in the strain, with the atoms' chemical potentials fixed. The relaxation volume is that energy's slope in the pressure, where 1 Å³ is 6.24 meV/GPa. It's the crystal's change of volume at a fixed number of sites. An atom's listed neighbours are only its nearest, and may leave out bonds that are over about a tenth longer. A charged defect's values depend on where its electrons go, and have the Fermi level tied to the valence band's top unless they name the conduction band. Where a strain splits either edge, dipoles and slopes take its mean. The barrier is the saddle's energy over the lowest form's, which needn't lie beside it, and leaves out the defect's formation. The migration dipole is the saddle's less the mean over the lowest form's orientations, and a positive migration volume means that pressure raises the barrier. Under biaxial strain the crystal is a film on the named plane with a free face, and under uniaxial stress a bar along the named direction with free sides, both by linear elasticity. Slopes are for the printed orientation under each equivalent plane or direction. The series takes at each sign the one that lowers the energy most, as if the defect could turn, and does so for the form and the saddle separately, so it gives the easiest copy of this hop, which needn't be enough for long-range travel. The barrier's slopes hold only while a strain splits the lowest form's orientations by less than kT.", "notes": ["In its lowest form the added Pt has taken a site of Al, and the atom between the sites is the Al that it ousted.", "By the search, a change of spin on the way could lower the barrier.", "Another form lay within 0.15 eV of the lowest, and could fall below it under strain.", "This charge needn't be the stable one at a given Fermi level.", "All the methods share a supercell and k-point that needn't have the host's symmetry. Where an unpaired electron has nearly equal orbitals to choose from, that can pick one or turn the dipole."], "host_crystal": {"space_group": "R-3c", "a_b_c_Å": {"r²SCAN": [4.759, 4.759, 12.996], "HSE06": [4.753, 4.753, 12.98], "PBEsol": [4.774, 4.774, 13.014]}, "volume_per_atom_Å3": {"r²SCAN": 8.5, "HSE06": 8.46, "PBEsol": 8.56}, "bulk_modulus_GPa": {"r²SCAN": 255, "HSE06": 258, "PBEsol": 242}, "elastic_constants_in_r²SCAN_GPa": {"C11": 499, "C12": 162, "C13": 119, "C14": 22, "C24": -22, "C33": 503, "C44": 150, "C56": 22, "C66": 168}, "band_gap_eV": {"r²SCAN": 7.15, "HSE06": 8.17, "PBEsol": 6.04}, "gap_under_pressure_meV_per_GPa": {"r²SCAN": 49.6, "HSE06": 51.3, "PBEsol": 49.4}}, "lowest_form": {"charge": 2, "net_spin_μB": 2, "structure_in_r²SCAN": {"point_group_within_0.04_Å": "1", "in_words": "One Pt has 6 O at 2.06 to 2.29 Å and 2 Al at 2.76 to 2.78 Å, and lies on a site of Al, which in the perfect crystal has 6 neighbours at a mean 1.91 Å. One Al lies between the sites, with 6 O at 1.84 to 1.89 Å and 2 Al at 2.32 Å. The host's other largest moves are Al by 0.40 Å, Al by 0.39 Å and O by 0.33 Å. The largest moments, in μB, are 1.30 on Pt, 0.12 on O, 0.11 on O and 0.10 on O.", "nearest_atoms_Å": ["Pt 1.22 0.71 -0.16", "Al -1.22 -0.71 0.16", "O 0.18 -0.96 -1.02", "O -1.94 0.63 -0.90", "O -0.54 0.59 1.30", "O -0.49 -2.04 1.22", "O -2.75 -0.67 1.23", "O -2.07 -2.03 -0.89", "O 3.11 0.81 -0.97", "O 0.07 2.24 -1.00", "O 2.02 2.00 1.42", "O 1.92 -0.70 1.42", "Al -1.22 -0.69 2.48", "Al -1.24 -0.70 -2.16", "Al 1.26 0.68 2.61", "Al 3.58 2.06 0.42"]}, "Bader_charges_and_volumes_in_r²SCAN": "Pt +0.91 e and 14.4 Å³; Al +2.58 e and 2.8 Å³; the perfect host's Al +2.60 e and 3.1 Å³; the perfect host's O -1.73 e and 12.1 Å³", "elastic_dipole_eV": {"r²SCAN": [27.3, 22.8, 58.6, -1.7, 2.9, 1.2], "HSE06": [26.7, 22.3, 58.1, -1.8, 2.9, 1.1], "PBEsol": [24.5, 20.9, 56.0, -1.4, 2.5, 1.0]}, "relaxation_volume_Å3": {"r²SCAN": 23.2, "HSE06": 22.7, "PBEsol": 22.9}, "relaxation_volume_with_the_Fermi_level_at_the_conduction_band_Å3": {"r²SCAN": 39.1, "HSE06": 39.1, "PBEsol": 38.8}}, "saddle": {"charge": 2, "net_spin_μB": 2, "structure_in_r²SCAN": {"point_group_within_0.04_Å": "1", "in_words": "One Pt lies between the sites, with 2 O at 1.89 Å, 1 O at 2.15 Å, 1 Al at 2.38 Å and 2 Al at 2.61 to 2.66 Å. One Al lies between the sites, with 6 O at 1.82 to 2.03 Å, 1 Al at 2.37 Å and 1 Pt at 2.38 Å. One Al lies between the sites, with 4 O at 1.77 to 1.91 Å and 1 Al at 2.49 Å. A site of Al, which in the perfect crystal has 6 neighbours at a mean 1.91 Å, is empty, with 5 O at 1.96 to 2.20 Å and 1 O at 2.51 Å from its middle. A site of Al, which in the perfect crystal has 6 neighbours at a mean 1.91 Å, is empty, with 5 O at 1.92 to 2.15 Å and 1 O at 2.37 Å from its middle. The host's other largest moves are O by 0.60 Å, O by 0.47 Å and Al by 0.32 Å. The largest moments, in μB, are 1.20 on Pt, 0.19 on O, 0.14 on O and 0.11 on O.", "nearest_atoms_Å": ["Al -0.05 1.40 -2.02", "Pt 0.05 0.36 0.12", "Al 0.05 -1.58 1.87", "O -0.95 -2.87 1.19", "O -0.94 -0.11 1.65", "O 1.71 -1.58 1.19", "O 0.90 2.71 -1.19", "O -1.75 1.44 -1.23", "O -0.74 2.68 -3.22", "O 0.90 -0.16 -1.49", "O 0.67 -2.81 3.18", "O -0.85 0.05 -3.23", "O 1.53 1.30 -3.29", "O -0.80 2.50 1.24", "O -1.50 -1.39 -1.18", "O 0.77 -2.78 -1.18", "O 1.57 1.31 1.29", "Al -0.01 1.29 -4.39", "Al -0.06 -1.48 4.36", "Al -0.11 1.35 2.58"]}, "Bader_charges_and_volumes_in_r²SCAN": "Pt +0.76 e and 15.2 Å³; Al +2.58 e and 3.0 Å³; Al +2.58 e and 3.1 Å³", "elastic_dipole_eV": {"r²SCAN": [30.9, 25.1, 81.6, -5.9, -5.4, -3.5], "HSE06": [29.3, 25.1, 82.4, -6.2, -5.8, -3.8], "PBEsol": [30.0, 23.8, 75.3, -5.3, -5.3, -3.2]}, "relaxation_volume_Å3": {"r²SCAN": 29.5, "HSE06": 29.2, "PBEsol": 29.3}, "relaxation_volume_with_the_Fermi_level_at_the_conduction_band_Å3": {"r²SCAN": 45.4, "HSE06": 45.6, "PBEsol": 45.1}}, "hop": {"largest_moves_between_its_ends": "Pt by (0.1, 1.2, 0.1) Å", "barrier_eV": {"r²SCAN": 2.67, "HSE06": 2.75, "PBEsol": 2.4}, "migration_dipole_eV": {"r²SCAN": [5.9, 0.2, 23.1, -5.9, -5.4, -3.5], "HSE06": [4.9, 0.7, 24.4, -6.2, -5.8, -3.8], "PBEsol": [7.4, 1.2, 19.5, -5.3, -5.3, -3.2]}, "migration_volume_Å3": {"r²SCAN": 6.4, "HSE06": 6.5, "PBEsol": 6.4}, "slopes_of_the_barrier": {"meV_per_%_of_biaxial_strain": {"(0 0 1)": {"r²SCAN": 48, "HSE06": 62, "PBEsol": 11}}, "meV_per_%_of_strain_under_uniaxial_stress": {"[1 0 0]": {"r²SCAN": -32, "HSE06": -17, "PBEsol": -45}, "[0 1 0]": {"r²SCAN": 11, "HSE06": 8, "PBEsol": 1}, "[1 1 0]": {"r²SCAN": 72, "HSE06": 74, "PBEsol": 56}}}, "classical_rates_with_an_assumed_prefactor_of_1e13_per_s": {"at_400_°C": {"log10_of_hops_per_s": {"r²SCAN": -7.0, "HSE06": -7.6, "PBEsol": -5.0}, "factor_at_1_GPa_of_pressure": {"r²SCAN": 0.5, "HSE06": 0.49, "PBEsol": 0.5}, "range_of_the_methods_in_decades": 2.6}, "at_1000_°C": {"log10_of_hops_per_s": {"r²SCAN": 2.4, "HSE06": 2.1, "PBEsol": 3.5}, "factor_at_1_GPa_of_pressure": {"r²SCAN": 0.7, "HSE06": 0.69, "PBEsol": 0.69}, "range_of_the_methods_in_decades": 1.4}}}, "agreement_of_the_methods": "Each of the defect's volumes and slopes has 3 methods. Of the 9 that aren't close to zero, they agree on every sign, and their range is a median 2% of the largest size.", "series_in_r²SCAN": {"hydrostatic_pressure": {"volume_change_%": [-1.5, 0.0, 1.5], "pressure_GPa": [3.96, 0.0, -3.71], "lowest_form": {"mean_distance_from_Pt_to_its_6_nearest_O_Å": [2.157, 2.166, 2.176]}, "saddle": {"mean_distance_from_Pt_to_its_2_nearest_O_Å": [1.88, 1.888, 1.895]}, "barrier_eV": [2.819, 2.666, 2.514]}, "biaxial_strain_on_(0 0 1)": {"strain_%": [-2.0, -1.0, 0.0, 1.0, 2.0], "stress_GPa": [-12.97, -6.27, 0.0, 5.85, 11.31], "volume_change_per_unit_strain": 1.53, "lowest_form": {"mean_distance_from_Pt_to_its_6_nearest_O_Å": [2.144, 2.155, 2.166, 2.178, 2.189]}, "saddle": {"mean_distance_from_Pt_to_its_2_nearest_O_Å": [1.889, 1.889, 1.888, 1.886, 1.883]}, "barrier_eV": [2.522, 2.606, 2.666, 2.702, 2.711]}, "uniaxial_stress_along_[1 0 0]_unless_another_is_named": {"strain_%": [-1.0, 0.0, 1.0], "stress_GPa": [-4.31, 0.0, 4.23], "volume_change_per_unit_strain": 0.54, "lowest_form": {"direction": ["[0 1 0]", null, "[1 0 0]"], "mean_distance_from_Pt_to_its_6_nearest_O_Å": [2.163, 2.166, 2.172]}, "saddle": {"direction": ["[1 1 0]", null, "[1 0 0]"], "mean_distance_from_Pt_to_its_2_nearest_O_Å": [1.893, 1.888, 1.883]}, "barrier_eV": [2.616, 2.666, 2.662]}}, "run_times": ["r²SCAN relaxation and search for lower states of the perfect supercell, in the DFT code (190 atoms): 118 s on 8 vCPUs (AMD EPYC).", "r²SCAN relaxation and search for lower states, in the DFT code (191 atoms): 239 s on 8 vCPUs (AMD EPYC).", "r²SCAN relaxations and searches for lower states under strain of the perfect supercell, in the DFT code, 5 runs (190 atoms): 191 to 291 s each on 8 vCPUs (AMD EPYC).", "r²SCAN relaxations and searches for lower states under strain, in the DFT code (191 atoms): 1,212 s on 8 vCPUs (AMD EPYC).", "r²SCAN saddle search and search for lower states, in the DFT code (191 atoms): 3,334 s on 8 vCPUs (Intel Xeon).", "r²SCAN saddle searches and searches for lower states under strain, in the DFT code (191 atoms): 5,166 s on 8 vCPUs (Intel Xeon).", "HSE06 relaxation and search for lower states of the perfect supercell, in the DFT code (190 atoms): 35 s on one H200.", "HSE06 relaxation and search for lower states, in the DFT code (191 atoms): 28 s on one H100.", "HSE06 saddle search and search for lower states, in the DFT code (191 atoms): 66 s on one H100.", "PBEsol relaxation and search for lower states of the perfect supercell, in the DFT code (190 atoms): 55 s on 8 vCPUs (AMD EPYC).", "PBEsol relaxation and search for lower states, in the DFT code (191 atoms): 137 s on 8 vCPUs (AMD EPYC 9755).", "PBEsol saddle search and search for lower states, in the DFT code (191 atoms): 211 s on 8 vCPUs (AMD EPYC 9755)."]}